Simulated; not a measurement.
{"formula": "SrAgSF", "space_group": "P4/nmm", "property": "point defect", "of": {"defect": "F vacancy"}, "method": {"name": "r²SCAN supercell at one k-point, searched from several starting structures in PBEsol, corrected for its size, and set against HSE06's band edges", "program": "VASP 6.6.1, with our DFT code for the band edges and the permittivity, and pydefect 0.10.1 for the correction", "known_error": "Seven anion vacancies' levels were 0.6 eV from measured ones on average; formation energies were 0.5 eV off for Schottky and Frenkel pairs, nearly all in halides, and a like calculation of neutral oxygen vacancies was 0.8 eV off."}, "notes": ["Charges from +1 to −1 were calculated, in a supercell of 64 atoms whose images lie 11.5 Å apart. There, at one mean-value k-point, away from Γ, VASP relaxed five defect structures with PBEsol, and then, with r²SCAN, the best at each charge that the defect held. A relaxation stops, often at its first step in the second functional, once it is predicted to gain under 4 meV more in the first or 8 meV in the second, and that gain is counted. One that runs out of steps may have up to 50 meV left. The size correction (after Kumagai and Oba) uses a static permittivity of 11 to 26 by axis.", "F₂ is taken as no richer than at 1000 K and 1 bar, and all else is at 0 K.", "The remaining notes are on the crystal's structure and ground state.", "r²SCAN puts Cu's and Ag's filled d levels too high, so such a compound's gap is typically 0.6 to 1.1 eV too narrow, and can close."], "caution": "Some of these results are doubtful; see the notes after them.", "values": {"host_band_gap_eV": 2.32, "stable_charges": [1, 0], "transition_levels": [{"charges": "+1/0", "above_valence_band_eV": 2.3, "below_conduction_band_eV": 0.01, "kind": "shallow donor"}], "formation_energy_with_fermi_level_at_valence_band_top_eV": {"+1": 0.0, "0": 2.3}, "formation_energy_with_fermi_level_in_mid_gap_eV": 1.16, "growth_for_these_energies": {"favours_the_defect": "most", "chemical_potentials_from_elements_at_0_K_eV": {"F": -4.15}, "in_equilibrium_with": ["elemental Ag", "solid SrS from the Materials Project"]}, "opposite_growth": {"chemical_potentials_from_elements_at_0_K_eV": {"F": -3.85}, "in_equilibrium_with": ["solid Ag₂S from the Materials Project", "solid SrF₂ from the Materials Project", "solid AgS₂ (structure by analogy)"], "adds_to_formation_energy_eV": 0.3}}, "structure": {"origin_choice": 2, "cell": {"a": 4.066, "c": 9.117}, "sites": [["Ag", "2a", 0.75, 0.25, 0], ["Sr", "2c", 0.25, 0.25, 0.345], ["S", "2c", 0.25, 0.25, 0.8067], ["F", "2b", 0.75, 0.25, 0.5]], "relaxed_in": "r²SCAN", "starting_structure": "a calculated one from the Materials Project"}, "ground_state": {"method": "r²SCAN", "program": "our DFT code", "energy_above_hull_meV_per_atom": 0, "magnetic_order": "none"}, "notes_on_the_results": {"notes": ["The perfect crystal gains by a distortion that a defect or a carrier set off in another calculation, so it is probably unstable at 0 K, and these numbers are for the undistorted form.", "Aligned by the mean electrostatic potential, HSE06's valence-band top lies 0.47 eV below r²SCAN's, and its conduction-band bottom 0.16 eV above r²SCAN's, whose gap is 1.69 eV with the supercell's settings. Unless it is said below, a deep level stays put while those edges move, so its depth changes by that edge's shift.", "The level (+1/0) is shallow: no deeper state of its electron was found by a search that began in PBEsol, and a hydrogen-like model with a calculated band mass of 0.39 free-electron masses binds it by roughly 0.014 eV.", "At a charge of +1, its 4 nearest Sr (at first 2.48 Å away) move about 0.2 Å outwards, and its 4 nearest F (at first 2.88 Å away) move about 0.15 Å inwards.", "Another form of this crystal is 3 meV per atom lower, so this one may be unstable to a distortion that this supercell can't hold."]}, "run_times": {"this_property": ["Our DFT code, r²SCAN single point (8 atoms, 64 k-points): 5 s on 4 vCPUs (AMD EPYC).", "Our DFT code, HSE06 single point (8 atoms, 64 k-points): 16 s on 16 vCPUs (AMD EPYC).", "Our DFT code, r²SCAN single point with band energies (8 atoms, 128 k-points, bands at 4 k-points): 7 s on 4 vCPUs (AMD EPYC).", "Our DFT code, r²SCAN DFPT Γ-point phonons, permittivity and Born charges with their ground state (8 atoms, 100 k-points, further k-points of its own for the field's response): 27 s on 16 vCPUs (AMD EPYC).", "Our DFT code, r²SCAN DFPT Γ-point phonons with their ground state (8 atoms, 384 k-points): 41 s on 16 vCPUs (AMD EPYC).", "pydefect, finite-size charge corrections, 4 runs: 2 s each on 4 vCPUs (AMD EPYC), summing to 8 s.", "Its runs, timed or not, include those on the perfect crystal, and any on an element, but not those behind its hull of competing phases."]}}